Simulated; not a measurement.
{"formula": "Li(H2SeO3)(HSeO3)", "space_group": "Pc", "property": "the gap in a hybrid made for molecules, with unscreened exchange at long range", "method": {"name": "a long-range corrected hybrid, starting from the crystal as relaxed in r²SCAN", "program": "dft", "settings": {"hybrid": "CAM-B3LYP"}, "run_in": "CAM-B3LYP", "as_run": ["The DFT code calculated the crystal as relaxed in r²SCAN, with no atom moved, in CAM-B3LYP, which has 19% exact exchange at short range and 65% at long range, with parameters fitted to molecules."], "in_general": "CAM-B3LYP (Yanai et al., 2004) and LC-ωPBE (Vydrov and Scuseria, 2006) lack a crystal's screening. Spin–orbit coupling and zero-point motion are left out. Allowing for those, in our tests CAM-B3LYP's gaps were 1 to 3 eV too wide in semiconductors and main-group oxides, and LC-ωPBE's 4 to 5, reaching 5 and 7 with partly filled d shells. CAM-B3LYP was within about 1 eV in alkali halides and alkaline-earth fluorides. The DFT code gives the levels and the moments. Our own scripts find the band edges, taking levels between the k-mesh's points from a like hybrid of shorter range."}, "notes": ["The DFT code calculated the crystal as relaxed in r²SCAN, with no atom moved, in CAM-B3LYP, which has 19% exact exchange at short range and 65% at long range, with parameters fitted to molecules."], "structure": {"cell": {"a": 5.46, "b": 7.935, "c": 7.137, "beta": 122.91}, "sites": [["Li", "2a", 0, 0.2395, 0], ["H", "2a", 0.0072, 0.392, 0.6063], ["H", "2a", 0.4996, 0.2269, 0.5605], ["H", "2a", 0.9039, 0.1485, 0.3317], ["Se", "2a", 0.33, 0.1008, 0.7752], ["Se", "2a", 0.6149, 0.3935, 0.2282], ["O", "2a", 0.0764, 0.0247, 0.5226], ["O", "2a", 0.171, 0.2724, 0.8038], ["O", "2a", 0.4164, 0.2904, 0.3009], ["O", "2a", 0.5792, 0.2045, 0.7204], ["O", "2a", 0.8094, 0.2291, 0.1973], ["O", "2a", 0.9015, 0.4801, 0.4811]], "relaxed_in": "r²SCAN", "starting_structure": "a measured one, of the deuterated compound, from the Crystallography Open Database"}, "values": {"band_gap_by_CAM-B3LYP_in_eV": 9.07}, "notes_on_the_results": {"notes": ["Band gap (CAM-B3LYP): 9.07 eV, indirect, from the zone-boundary point k = (0.5, 0, 0) to the zone-boundary point k = (0.5, 0.5, 0). The least direct gap is 9.14 eV, at the zone-boundary point k = (0.5, 0, 0). r²SCAN's own gap is 4.80 eV, and its least direct gap is 4.89 eV. Here k is in the reciprocal axes of the conventional cell."]}, "run_times": {"this_calculation": ["CAM-B3LYP single point (24 atoms, 24 k-points): 1.7 min on 16 vCPUs (Intel Xeon).", "The DFT code, double-range-separated hybrid single point with band energies (24 atoms, 24 k-points, bands at 5 k-points): 72 s on 16 vCPUs (AMD EPYC).", "Together these used 46 vCPU-minutes."]}}